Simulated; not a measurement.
{"formula": "CsAgCu2S2", "space_group": "C2/m", "property": "effective masses", "method": {"name": "r²SCAN+rVV10 without spin–orbit coupling or phonons, as the bare bands' conductivity masses, averaged over each edge's carriers at 300 K", "program": "The DFT code and BoltzTraP2 26.3.1", "known_error": "In our tests against HSE06 with spin–orbit coupling, r²SCAN's mean masses were 8% off for the electrons of 12 semiconductors and 13% off for the holes of nine, which were mostly too light."}, "notes": ["A carrier's mass is the harmonic mean over directions.", "The distance to the next band is the least at one k-point, among the states within 0.1 eV of the edge.", "Coordinates of k are in the reciprocal axes of the conventional cell.", "The remaining notes are on the crystal's structure and ground state.", "r²SCAN+rVV10 puts Cu's and Ag's filled d levels too high, so such a compound's gap is typically 0.6 to 1.1 eV too narrow, and can close."], "structure": {"cell": {"a": 9.736, "b": 5.307, "c": 6.346, "beta": 92.19}, "sites": [["Cs", "2a", 0, 0, 0], ["Ag", "2d", 0, 0.5, 0.5], ["Cu", "4f", 0.25, 0.25, 0.5], ["S", "4i", 0.3189, 0, 0.7485]], "relaxed_in": "r²SCAN+rVV10", "starting_structure": "a calculated one from the Open Quantum Materials Database"}, "values": {"electron_mass_mₑ": 0.5, "electron_masses_by_direction_mₑ": {"at 14° from a": 0.36, "along b": 0.53, "at 14° from the normal to the ab plane": 0.74}, "electron_density_of_states_mass_mₑ": 1.0, "effective_density_of_conduction_states_at_300_K_per_cm3": 2.7e+19, "conduction_bottom_at": "zone-boundary point k = (0.5, 0.5, 0)", "distance_to_the_next_conduction_band_eV": 1.07, "hole_mass_mₑ": 0.78, "hole_masses_by_direction_mₑ": {"along b": 0.39, "at 6° from the normal to the bc plane": 1.3, "at 6° from c": 2.1}, "hole_density_of_states_mass_mₑ": 0.94, "effective_density_of_valence_states_at_300_K_per_cm3": 2.3e+19, "valence_top_at": "zone-boundary point k = (0, 0, 0.5)", "distance_to_the_next_valence_band_eV": 0.06}, "ground_state": {"method": "r²SCAN+rVV10", "program": "dft", "energy_above_hull_meV_per_atom": 42, "magnetic_order": "none"}, "run_times": {"this_property": ["r²SCAN+rVV10 single point with band energies (6 atoms, 60 k-points, bands at 112 k-points): 15 s on 4 vCPUs (Intel Xeon).", "r²SCAN+rVV10 single point with band energies, 4 runs (6 atoms, 60 k-points): from 4 s (bands at 259 k-points) to 10 s (bands at 320 k-points) on 16 vCPUs, summing to 27 s.", "BoltzTraP2, band interpolation and Boltzmann transport (6 atoms, 3 bands, 628 irreducible k-points): 8 s on 4 vCPUs (AMD EPYC).", "Together these used 8.7 vCPU-minutes."]}}